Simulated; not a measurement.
{"formula": "CdBeTe2", "space_group": "Pmn2_1", "property": "band gap under pressure", "method": {"name": "r²SCAN+rVV10, from cells of slightly less and more volume with the shape and atoms relaxed, at 0 K", "program": "dft", "known_error": "In our tests of r²SCAN on nine mostly stiff crystals without moments, the gap's dE/d ln V was on average 1.0 eV from the measured one and its dE/dP 7 meV per GPa, though a soft crystal's error per GPa can be many times that."}, "notes": ["The slopes leave out spin–orbit coupling, which can change them.", "The remaining notes are on the crystal's structure and ground state.", "The gap in r²SCAN+rVV10 is typically 20 to 30% too narrow, by our tests.", "With spin–orbit coupling a gap in r²SCAN+rVV10 is usually too narrow, so it needn't be nearer the real one than the gap without."], "values": {"gap_slope_with_pressure_meV_per_GPa": -71.1, "gap_slope_with_log_volume_eV": 3.48, "least_direct_gap_slope_with_log_volume_eV": 3.3, "hydrostatic_bulk_modulus_GPa": 49.0}, "structure": {"cell": {"a": 4.235, "b": 8.678, "c": 6.062}, "sites": [["Cd", "2a", 0, 0.1442, 0], ["Be", "2a", 0, 0.6098, -0.0005], ["Te", "2a", 0, 0.4031, 0.277], ["Te", "2a", 0, 0.8522, 0.2005]], "relaxed_in": "r²SCAN+rVV10", "starting_structure": "a calculated one from the Alexandria database"}, "ground_state": {"method": "r²SCAN+rVV10", "program": "dft", "energy_above_hull_meV_per_atom": 39, "band_gap_eV": 1.87, "band_gap_with_spin_orbit_eV": 1.69, "magnetic_order": "none"}, "notes_on_the_results": {"notes": ["With 2% less and more volume (steps of 0.02 in ln V), and the shape and atoms relaxed, the pressure changes by +1.02 and −0.94 GPa, which is a bulk modulus of 49.0 GPa. Each 1% of volume changes a by 0.40%, b by 0.27% and c by 0.32%.", "The r²SCAN+rVV10 gap changes by −71 meV when squeezed and by +68 meV when stretched, so dE/d ln V is 3.48 eV and dE/dP is −71.1 meV per GPa.", "The least direct gap changes by −68 meV when squeezed and by +64 meV when stretched, so its dE/d ln V is 3.30 eV and its dE/dP is −67.4 meV per GPa.", "The remaining notes are on the crystal's structure and ground state.", "Another structure of this formula, one built by analogy in space group I-42d, lies 21 meV per atom below the crystal."]}, "run_times": {"this_property": ["r²SCAN+rVV10 relaxation in a fixed cell, 8 runs (8 atoms, 180 k-points): from 13 s to 25 s (both of those: 3 steps) on 16 vCPUs (Intel Xeon), summing to 2.3 min.", "r²SCAN+rVV10 single point with band energies, 3 runs (8 atoms, 54 k-points): from 19 s (bands at 43 k-points) to 24 s (bands at 55 k-points) on 4 vCPUs (Intel Xeon), summing to 63 s.", "Together these used 41 vCPU-minutes."]}}